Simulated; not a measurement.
{"formula": "V2FePd6", "space_group": "Fmmm", "property": "magnetic ground state among collinear orders", "method": {"name": "r²SCAN", "program": "dft", "known_error": "On metals of V to Ni other than oxides and halides in our tests, it told rightly whether a magnet has a net moment or is an antiferromagnet in 82 of 96, made strong magnets' net moments 14% too large on average, and gave moments to 13 of 22 that have no magnetic order. Its competing phases and elements may have used any of our builds. Put on one zero, their energies agreed within 0.13 meV per atom in nine of ten, but about one magnetic run in fifty ended in another state."}, "notes": ["The moments are spins alone, and a site's is that within a sphere whose radius is about 0.4 of its atom's shortest bond.", "A label such as Pd1 counts that element's sites, in the structure's order.", "r²SCAN puts the magnetic metals Cr, Fe and Co too low in energy beside many of their compounds, so one that has been made can seem unstable, most of all where that element is among its competing phases.", "Plain r²SCAN's moments in the antiferromagnetic metals that we tested were about right where the measured ones are large, but 1 to 2 μB too high where those are about 2 μB or less. Plain r²SCAN also gives moments, small or large, to many metals that have no magnetic order."], "caution": "Some of these results are doubtful; see the notes after them.", "structure": {"cell": {"a": 3.869, "b": 11.497, "c": 11.654}, "sites": [["V", "8i", 0, 0, 0.34], ["Fe", "4a", 0, 0, 0], ["Pd", "8h", 0, 0.3387, 0], ["Pd", "16m", 0, 0.1583, 0.1675]], "relaxed_in": "r²SCAN", "starting_structure": "a calculated one from the Alexandria database"}, "values": {"magnetic_order": "antiferromagnetic", "kind_of_order_is_decided_in_this_method": true, "net_moment_μB_per_formula_unit": 0.0, "site_moments_μB": {"V": [1.71, -1.71], "Fe": [3.23, -3.23], "Pd1": [0.05, -0.05], "Pd2": [0.04, -0.04]}, "list_of_orders": [{"order": "the ground state's order (spins opposed in all of the Fe–V pairs at 2.68 Å, all of the V–V pairs at 2.91 Å, none of the Fe–V pairs at 4.01 Å and all at 5.99 Å)", "energy_meV_per_magnetic_atom": -10.2}, {"order": "Fe opposed to V (spins opposed in all of the Fe–V pairs at 2.68 Å, none of the V–V pairs at 2.91 Å, all of the Fe–V pairs at 4.01 Å and all at 5.99 Å)", "energy_meV_per_magnetic_atom": 0}, {"order": "spins opposed in all of the Fe–V pairs at 2.68 Å, all of the V–V pairs at 2.91 Å, none of the Fe–V pairs at 4.01 Å and none at 5.99 Å", "energy_meV_per_magnetic_atom": 0.7}]}, "ground_state": {"method": "r²SCAN", "program": "dft", "energy_above_hull_meV_per_atom": 1}, "notes_on_the_results": {"notes": ["By their coarse meshes of k-points, the list's energies can be several meV off.", "Spins are opposed in all of the Fe–V pairs at 2.69 Å and in all of the V–V pairs at 2.85 Å. The spins form alternating (001) layers, 1.9 to 2.1 Å apart.", "This is the lowest state found from 12 collinear starts. The list's distances and energies, per V or Fe atom, are from rougher runs with fewer k-points, on the structure relaxed from parallel spins. With the two compared states relaxed and with the full k-points, this state lies 19.5 meV per V or Fe atom below the state that parallel spins led to. Some spins of a parallel start turned over by themselves, so there is no relaxed parallel state to compare with. The list leaves out further states, from +22 up."]}}